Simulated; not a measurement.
{"formula": "MgScAlO4", "space_group": "R3m", "property": "surface energy and band edges", "of": {"face": "(1 0 -1 4)", "terminations": ["O (out of MgO), with Sc at 0.43 Å beneath it as cut", "Mg (out of MgO), with O at 0.98 Å beneath it as cut"]}, "method": {"name": "r²SCAN on a slab", "program": "dft"}, "notes": ["The cut shares one plane's atoms unevenly between the two sides, and a face that ends in a whole plane can have very different values.", "The cut breaks 6.8 Mg–O (1.95 to 1.98 Å), 6.8 Sc–O (2.13 Å) and 3.4 Al–O (1.87 Å) bonds per nm², for the two new faces together.", "The slab's two sides differ, so its energy and stress are their means, and any pair of numbers is in the order of the terminations.", "The slab is bare and stoichiometric. A learned potential (PET-OMat) chose its cut.", "The remaining notes are on the crystal's structure and ground state.", "The gap in r²SCAN is typically 20 to 30% too narrow, by our tests."], "caution": "Some of these results are doubtful; see the notes after them.", "values": {"mean_surface_energy_J_per_m2": null, "ionisation_energy_eV": null, "electron_affinity_eV": null}, "structure": {"cell": {"a": 3.241, "c": 24.816}, "sites": [["Mg", "3a", 0, 0, 0], ["Sc", "3a", 0, 0, 0.2125], ["Al", "3a", 0, 0, 0.4301], ["O", "3a", 0, 0, 0.0959], ["O", "3a", 0, 0, 0.355], ["O", "3a", 0, 0, 0.5046], ["O", "3a", 0, 0, 0.9203]], "relaxed_in": "r²SCAN", "starting_structure": "a calculated one from the Materials Project", "slab": {"atoms": 42, "thickness_A": 15.3, "surface_cell": {"a": 3.24, "b": 9.08, "gamma": 90.0}}}, "ground_state": {"method": "r²SCAN", "program": "dft", "energy_above_hull_meV_per_atom": 54, "magnetic_order": "none"}, "notes_on_the_results": {"notes": ["As cut, the slab has an electric field inside, from a polar cut or from charge that passes between its sides, and it wasn't relaxed. Another termination of this face needn't have one. Such a field tilts a slab's levels, and makes its energy depend on its thickness. So its figures are unreliable, and none is given as a value."], "on_the_method": {"known_error": "None applies, since it gives no value."}}, "run_times": {"this_property": ["The learned potential PET-OMat, first guess at the structure, which DFT may not use (7 atoms): 7 s on 4 vCPUs (Intel Xeon).", "The learned potential PET-OMat, screening and relaxations of candidate slabs, 6 runs (at most 128 atoms): from 44 s (1 face) to 4.2 min (13 faces) on 16 vCPUs, summing to 10 min.", "r²SCAN single point, 17 runs: from 24 s (42 atoms, 21 k-points, cell with vacuum) to 3.0 min (56 atoms, 102 k-points, cell with vacuum) on 16 vCPUs (Intel Xeon), summing to 22 min.", "r²SCAN single point, 10 runs: from 10 s (7 atoms, 154 k-points) to 3.5 min (7 atoms, 3,060 k-points) on 4 vCPUs (Intel Xeon), summing to 14 min.", "r²SCAN single point, 3 runs (7 atoms): from 9 s (180 k-points) to 11 s (189 k-points) on 4 vCPUs, summing to 30 s.", "r²SCAN relaxation in a fixed cell, 2 runs (6 k-points, cell with vacuum): 32 s (77 atoms, 6 steps) and 36 s (49 atoms, 5 steps) on 16 vCPUs (Intel Xeon).", "r²SCAN single point with band energies (77 atoms, 12 k-points, bands at 29 k-points, cell with vacuum): 1.9 min on 16 vCPUs (Intel Xeon).", "r²SCAN single point with band energies (7 atoms, 100 k-points, bands at 1 k-point): 5 s on 4 vCPUs (Intel Xeon).", "HSE06 single point with band energies (7 atoms, 100 k-points, bands at 4 k-points): 17 s on 16 vCPUs (Intel Xeon).", "HSE06 single point (49 atoms, 6 k-points, cell with vacuum): 58 s on 16 vCPUs (Intel Xeon).", "Together these used 11 vCPU-hours.", "These runs were for 8 cuts of its faces together."]}}